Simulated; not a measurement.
{"formula": "RbInP2O7", "space_group": "P2_1/c", "property": "band gap", "method": {"name": "HSE06, without phonons or spin–orbit coupling, but for the values that name the coupling", "program": "dft"}, "notes": ["Coordinates of k are in the reciprocal axes of the conventional cell."], "structure": {"cell": {"a": 7.553, "b": 10.481, "c": 8.536, "beta": 105.56}, "sites": [["Rb", "4e", 0.1844, 0.1818, 0.0536], ["In", "4e", 0.2362, 0.5992, 0.2573], ["P", "4e", 0.1302, 0.5988, 0.8257], ["P", "4e", 0.4375, 0.6364, 0.6889], ["O", "4e", 0.0067, 0.0016, 0.2215], ["O", "4e", 0.0755, 0.731, 0.7539], ["O", "4e", 0.1371, 0.5913, 0.0022], ["O", "4e", 0.3232, 0.604, 0.5194], ["O", "4e", 0.335, 0.5687, 0.8109], ["O", "4e", 0.3697, 0.0805, 0.7672], ["O", "4e", 0.4528, 0.7217, 0.2302]], "relaxed_in": "r²SCAN", "starting_structure": "a measured one from the Crystallography Open Database"}, "values": {"band_gap_eV": 6.01, "gap_type": "indirect", "valence_top_at": "zone-boundary point k = (0.5, 0, 0)", "conduction_bottom_at": "Γ", "least_direct_gap_eV": 6.06, "least_direct_gap_at": "Γ", "band_gap_with_spin_orbit_eV": 6.01}, "ground_state": {"method": "r²SCAN", "program": "dft", "energy_above_hull_meV_per_atom": 0, "band_gap_eV": 4.84, "magnetic_order": "none"}, "notes_on_the_results": {"notes": ["Spin–orbit coupling doesn't change the gap in r²SCAN on this structure, and so is taken not to change HSE06's."], "on_the_method": {"known_error": "In our tests on 19 crystals other than halides to which it gave over 6 eV, HSE06 missed the measured gap, mostly an edge of absorption, by 0.65 eV on average, and was usually too narrow."}}, "run_times": {"this_property": ["HSE06 single point with band energies (44 atoms, 8 k-points, bands at 4 k-points): 31 s on 32 vCPUs (AMD EPYC).", "r²SCAN+SOC single point with band energies (44 atoms, 20 k-points, with a search for the band edges over many further k-points): 49 s on 16 vCPUs (AMD EPYC).", "Together these used 30 vCPU-minutes.", "Of these, the runs added for a study of the band edges with spin–orbit coupling (methods run: r²SCAN+SOC) used 13 vCPU-minutes.", "A calculation may also rest on runs that weren't added for it."]}}